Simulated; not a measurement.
{"material": "amorphous Sc₀.₇Nb₀.₃O₁.₈ on GaN", "family": "amorphous insulators on GaN and silicon carbide", "design": {"channel": "GaN", "host": "Sc", "guest": "Nb", "share": 0.3, "nitrogen": 0}, "what": "one periodic stack of amorphous Sc₀.₇Nb₀.₃O₁.₈ and GaN(0001), with two interfaces", "formula": "Ga120Nb12Sc28H18N120O81", "method": "Quenched from the melt with the learned potential PET-MAD, and partly relaxed in r²SCAN with the channel's inner planes held. The barriers use this stack's line-up, HSE06 edges for the channel, and dielectric-dependent PBE0 edges for the vibrating glass. The channel is two mirrored halves, whose backs are capped with hydrogen and face each other across a gap.", "check_against_measurements": {"summary": "Barriers for holes were compared with 18 photoemission values from three groups, mostly of simple oxides on GaN. A change of insulator within one group's values was 0.63 eV off, against 1.03 eV for predicting no change, but among the metal oxides alone it was hardly better than predicting no change. Barriers for electrons failed the same check (1.6 eV off, no better than no change), and oxynitrides, the interface's own dipole and the other properties are unchecked.", "properties": {"barrier for holes": {"bar": "missed, with an error in a change of 0.63 eV, where 0.5 was allowed and predicting no change gives 1.03", "least_change_taken_as_resolved": "0.65 eV"}}, "failed": {"barrier for electrons": "an error in a change of 1.63 eV, against a bar of 0.50 and 1.60 for predicting no change"}}, "known_limit": "Against 12 measured cases on GaN and SiC, ten of this method's conduction edges were within about 0.8 eV, as often high as low. MgO's was about 3 eV too low, and that of an oxide of Al and Ti 1.5 eV too high. So a change in the barrier for electrons between insulators was no better than predicting none.", "caveats": ["By our own rule, a cell is partly crystallised if its cations' strongest Bragg peak is over half a perfect crystal's. Glassy ones have 0.15 to 0.4 of it, and some lie between.", "The hybrid's gaps of these glasses can miss those of real films by about 2 eV either way. Silica's is 9.9 eV against a measured 8.9 (Afanas'ev and Stesmans, 2000), and MgO's barriers on GaN are 2.3 eV for holes and 0.1 for electrons, against a measured 1.2 and 2.8 (Supardan and colleagues, 2019)."], "quench_ps": 13.8, "partly_crystallised": false, "strongest_bragg_peak_of_the_cations": 0.256, "barriers_ev": {"electrons": 1.19, "holes": 1.105}, "r2scan_gap_at_one_k_point_ev": 2.392, "largest_force_left_ev_angstrom": 0.087, "structure_from_learned_potential": {"lattice_angstrom": [[9.567, 5.524, 0.0], [-9.567, 5.524, 0.0], [0.0, 0.0, 46.343]], "sites_fractional": [["Ga", 0.9997, 0.5046, 0.605], ["Ga", 0.1631, 0.836, 0.6049], ["Ga", 0.9996, 0.0041, 0.6051], ["Ga", 0.1688, 0.3378, 0.6029], ["Ga", 0.3339, 0.6722, 0.604], ["Ga", 0.3343, 0.1726, 0.6046], ["Ga", 0.5014, 0.5045, 0.6058], ["Ga", 0.6654, 0.8374, 0.6064], ["Ga", 0.5024, 0.0052, 0.6046], ["Ga", 0.6669, 0.3384, 0.6056], ["Ga", 0.8353, 0.6708, 0.6062], ["Ga", 0.8354, 0.1722, 0.6067], ["N", 0.1649, 0.6701, 0.5913], ["N", 0.332, 0.0029, 0.5922], ["N", 0.1667, 0.1684, 0.5907], ["N", 0.3357, 0.5054, 0.5911], ["N", 0.5011, 0.8388, 0.5906], ["N", 0.4995, 0.3377, 0.5912], ["N", 0.6698, 0.6723, 0.5922], ["N", 0.8336, 0.0046, 0.5924], ["N", 0.6695, 0.1723, 0.5919], ["N", 0.834, 0.5039, 0.5916], ["N", 0.9988, 0.8376, 0.5917], ["N", 0.9997, 0.3382, 0.5917], ["Ga", 0.1664, 0.6668, 0.5492], ["Ga", 0.3333, 0.0003, 0.5496], ["Ga", 0.1667, 0.1663, 0.5489], ["Ga", 0.3344, 0.5009, 0.5491], ["Ga", 0.5007, 0.8342, 0.5491], ["Ga", 0.5001, 0.3341, 0.5493], ["Ga", 0.6673, 0.6677, 0.5499], ["Ga", 0.833, 0.0005, 0.5499], ["Ga", 0.6675, 0.1676, 0.5497], ["Ga", 0.8333, 0.5005, 0.5495], ["Ga", 0.9995, 0.8336, 0.5494], ["Ga", 0.9992, 0.3337, 0.5494], ["N", 0.0, 0.5, 0.5356], ["N", 0.1667, 0.8333, 0.5356], ["N", 0.0, 0.0, 0.5356], ["N", 0.1667, 0.3333, 0.5356], ["N", 0.3333, 0.6667, 0.5356], ["N", 0.3333, 0.1667, 0.5356], ["N", 0.5, 0.5, 0.5356], ["N", 0.6667, 0.8333, 0.5356], ["N", 0.5, 0.0, 0.5356], ["N", 0.6667, 0.3333, 0.5356], ["N", 0.8333, 0.6667, 0.5356], ["N", 0.8333, 0.1667, 0.5356], ["Ga", 0.0, 0.5, 0.4933], ["Ga", 0.1667, 0.8333, 0.4933], ["Ga", 0.0, 0.0, 0.4933], ["Ga", 0.1667, 0.3333, 0.4933], ["Ga", 0.3333, 0.6667, 0.4933], ["Ga", 0.3333, 0.1667, 0.4933], ["Ga", 0.5, 0.5, 0.4933], ["Ga", 0.6667, 0.8333, 0.4933], ["Ga", 0.5, 0.0, 0.4933], ["Ga", 0.6667, 0.3333, 0.4933], ["Ga", 0.8333, 0.6667, 0.4933], ["Ga", 0.8333, 0.1667, 0.4933], ["N", 0.1667, 0.6667, 0.4795], ["N", 0.3333, 1.0, 0.4795], ["N", 0.1667, 0.1667, 0.4795], ["N", 0.3333, 0.5, 0.4795], ["N", 0.5, 0.8333, 0.4795], ["N", 0.5, 0.3333, 0.4795], ["N", 0.6667, 0.6667, 0.4795], ["N", 0.8333, 1.0, 0.4795], ["N", 0.6667, 0.1667, 0.4795], ["N", 0.8333, 0.5, 0.4795], ["N", 0.0, 0.8333, 0.4795], ["N", 1.0, 0.3333, 0.4795], ["Ga", 0.1667, 0.6667, 0.4373], ["Ga", 0.3333, 1.0, 0.4373], ["Ga", 0.1667, 0.1667, 0.4373], ["Ga", 0.3333, 0.5, 0.4373], ["Ga", 0.5, 0.8333, 0.4373], ["Ga", 0.5, 0.3333, 0.4373], ["Ga", 0.6667, 0.6667, 0.4373], ["Ga", 0.8333, 1.0, 0.4373], ["Ga", 0.6667, 0.1667, 0.4373], ["Ga", 0.8333, 0.5, 0.4373], ["Ga", 0.0, 0.8333, 0.4373], ["Ga", 1.0, 0.3333, 0.4373], ["N", 0.0, 0.5, 0.4235], ["N", 0.1667, 0.8333, 0.4235], ["N", 0.0, 0.0, 0.4235], ["N", 0.1667, 0.3333, 0.4235], ["N", 0.3333, 0.6667, 0.4235], ["N", 0.3333, 0.1667, 0.4235], ["N", 0.5, 0.5, 0.4235], ["N", 0.6667, 0.8333, 0.4235], ["N", 0.5, 0.0, 0.4235], ["N", 0.6667, 0.3333, 0.4235], ["N", 0.8333, 0.6667, 0.4235], ["N", 0.8333, 0.1667, 0.4235], ["Ga", 0.0, 0.5, 0.3813], ["Ga", 0.1667, 0.8333, 0.3813], ["Ga", 0.0, 0.0, 0.3813], ["Ga", 0.1667, 0.3333, 0.3813], ["Ga", 0.3333, 0.6667, 0.3813], ["Ga", 0.3333, 0.1667, 0.3813], ["Ga", 0.5, 0.5, 0.3813], ["Ga", 0.6667, 0.8333, 0.3813], ["Ga", 0.5, 0.0, 0.3813], ["Ga", 0.6667, 0.3333, 0.3813], ["Ga", 0.8333, 0.6667, 0.3813], ["Ga", 0.8333, 0.1667, 0.3813], ["N", 0.1667, 0.6667, 0.3675], ["N", 0.3333, 1.0, 0.3675], ["N", 0.1667, 0.1667, 0.3675], ["N", 0.3333, 0.5, 0.3675], ["N", 0.5, 0.8333, 0.3675], ["N", 0.5, 0.3333, 0.3675], ["N", 0.6667, 0.6667, 0.3675], ["N", 0.8333, 1.0, 0.3675], ["N", 0.6667, 0.1667, 0.3675], ["N", 0.8333, 0.5, 0.3675], ["N", 0.0, 0.8333, 0.3675], ["N", 1.0, 0.3333, 0.3675], ["H", 0.3333, 1.0, 0.3454], ["H", 0.1667, 0.1667, 0.3454], ["H", 0.3333, 0.5, 0.3454], ["H", 0.5, 0.8333, 0.3454], ["H", 0.6667, 0.6667, 0.3454], ["H", 0.6667, 0.1667, 0.3454], ["H", 0.8333, 0.5, 0.3454], ["H", 0.0, 0.8333, 0.3454], ["H", 1.0, 0.3333, 0.3454], ["Ga", 0.9981, 0.4969, 0.9997], ["Ga", 0.1608, 0.828, 0.0002], ["Ga", 0.9928, 0.9928, 0.0011], ["Ga", 0.159, 0.3305, 0.9967], ["Ga", 0.3297, 0.667, 0.0017], ["Ga", 0.3361, 0.1692, 0.9973], ["Ga", 0.492, 0.4953, 0.999], ["Ga", 0.6586, 0.8303, 0.9986], ["Ga", 0.499, 0.0018, 0.9975], ["Ga", 0.664, 0.3342, 0.0025], ["Ga", 0.8317, 0.6666, 0.0073], ["Ga", 0.8292, 0.1633, 0.001], ["N", 0.1621, 0.664, 0.0144], ["N", 0.3291, 0.9989, 0.0125], ["N", 0.1638, 0.1631, 0.0112], ["N", 0.327, 0.4961, 0.0133], ["N", 0.4974, 0.8353, 0.0139], ["N", 0.4947, 0.3338, 0.0143], ["N", 0.6614, 0.6639, 0.0126], ["N", 0.8264, 0.9937, 0.014], ["N", 0.6633, 0.1664, 0.0141], ["N", 0.8339, 0.5005, 0.0148], ["N", 0.9993, 0.8307, 0.016], ["N", 0.9954, 0.3302, 0.0143], ["Ga", 0.166, 0.6664, 0.0562], ["Ga", 0.3336, 0.0005, 0.055], ["Ga", 0.1674, 0.1672, 0.0547], ["Ga", 0.3316, 0.4987, 0.0555], ["Ga", 0.4998, 0.8345, 0.0558], ["Ga", 0.4983, 0.3331, 0.0561], ["Ga", 0.6639, 0.6664, 0.0563], ["Ga", 0.8321, 0.9991, 0.056], ["Ga", 0.6659, 0.1656, 0.056], ["Ga", 0.8342, 0.4987, 0.0571], ["Ga", 0.002, 0.8345, 0.0576], ["Ga", 0.0002, 0.333, 0.0558], ["N", 0.0, 0.5, 0.0699], ["N", 0.1667, 0.8333, 0.0699], ["N", 0.0, 0.0, 0.0699], ["N", 0.1667, 0.3333, 0.0699], ["N", 0.3333, 0.6667, 0.0699], ["N", 0.3333, 0.1667, 0.0699], ["N", 0.5, 0.5, 0.0699], ["N", 0.6667, 0.8333, 0.0699], ["N", 0.5, 0.0, 0.0699], ["N", 0.6667, 0.3333, 0.0699], ["N", 0.8333, 0.6667, 0.0699], ["N", 0.8333, 0.1667, 0.0699], ["Ga", 0.0, 0.5, 0.1121], ["Ga", 0.1667, 0.8333, 0.1121], ["Ga", 0.0, 0.0, 0.1121], ["Ga", 0.1667, 0.3333, 0.1121], ["Ga", 0.3333, 0.6667, 0.1121], ["Ga", 0.3333, 0.1667, 0.1121], ["Ga", 0.5, 0.5, 0.1121], ["Ga", 0.6667, 0.8333, 0.1121], ["Ga", 0.5, 0.0, 0.1121], ["Ga", 0.6667, 0.3333, 0.1121], ["Ga", 0.8333, 0.6667, 0.1121], ["Ga", 0.8333, 0.1667, 0.1121], ["N", 0.1667, 0.6667, 0.1259], ["N", 0.3333, 1.0, 0.1259], ["N", 0.1667, 0.1667, 0.1259], ["N", 0.3333, 0.5, 0.1259], ["N", 0.5, 0.8333, 0.1259], ["N", 0.5, 0.3333, 0.1259], ["N", 0.6667, 0.6667, 0.1259], ["N", 0.8333, 1.0, 0.1259], ["N", 0.6667, 0.1667, 0.1259], ["N", 0.8333, 0.5, 0.1259], ["N", 0.0, 0.8333, 0.1259], ["N", 1.0, 0.3333, 0.1259], ["Ga", 0.1667, 0.6667, 0.1681], ["Ga", 0.3333, 1.0, 0.1681], ["Ga", 0.1667, 0.1667, 0.1681], ["Ga", 0.3333, 0.5, 0.1681], ["Ga", 0.5, 0.8333, 0.1681], ["Ga", 0.5, 0.3333, 0.1681], ["Ga", 0.6667, 0.6667, 0.1681], ["Ga", 0.8333, 1.0, 0.1681], ["Ga", 0.6667, 0.1667, 0.1681], ["Ga", 0.8333, 0.5, 0.1681], ["Ga", 0.0, 0.8333, 0.1681], ["Ga", 1.0, 0.3333, 0.1681], ["N", 0.0, 0.5, 0.1819], ["N", 0.1667, 0.8333, 0.1819], ["N", 0.0, 0.0, 0.1819], ["N", 0.1667, 0.3333, 0.1819], ["N", 0.3333, 0.6667, 0.1819], ["N", 0.3333, 0.1667, 0.1819], ["N", 0.5, 0.5, 0.1819], ["N", 0.6667, 0.8333, 0.1819], ["N", 0.5, 0.0, 0.1819], ["N", 0.6667, 0.3333, 0.1819], ["N", 0.8333, 0.6667, 0.1819], ["N", 0.8333, 0.1667, 0.1819], ["Ga", 0.0, 0.5, 0.2242], ["Ga", 0.1667, 0.8333, 0.2242], ["Ga", 0.0, 0.0, 0.2242], ["Ga", 0.1667, 0.3333, 0.2242], ["Ga", 0.3333, 0.6667, 0.2242], ["Ga", 0.3333, 0.1667, 0.2242], ["Ga", 0.5, 0.5, 0.2242], ["Ga", 0.6667, 0.8333, 0.2242], ["Ga", 0.5, 0.0, 0.2242], ["Ga", 0.6667, 0.3333, 0.2242], ["Ga", 0.8333, 0.6667, 0.2242], ["Ga", 0.8333, 0.1667, 0.2242], ["N", 0.1667, 0.6667, 0.238], ["N", 0.3333, 1.0, 0.238], ["N", 0.1667, 0.1667, 0.238], ["N", 0.3333, 0.5, 0.238], ["N", 0.5, 0.8333, 0.238], ["N", 0.5, 0.3333, 0.238], ["N", 0.6667, 0.6667, 0.238], ["N", 0.8333, 1.0, 0.238], ["N", 0.6667, 0.1667, 0.238], ["N", 0.8333, 0.5, 0.238], ["N", 0.0, 0.8333, 0.238], ["N", 1.0, 0.3333, 0.238], ["H", 0.3333, 1.0, 0.26], ["H", 0.1667, 0.1667, 0.26], ["H", 0.3333, 0.5, 0.26], ["H", 0.5, 0.8333, 0.26], ["H", 0.6667, 0.6667, 0.26], ["H", 0.6667, 0.1667, 0.26], ["H", 0.8333, 0.5, 0.26], ["H", 0.0, 0.8333, 0.26], ["H", 1.0, 0.3333, 0.26], ["Sc", 0.41, 0.9001, 0.8253], ["Sc", 0.1985, 0.5654, 0.8704], ["O", 0.7655, 0.9816, 0.7061], ["O", 0.1211, 0.383, 0.8474], ["O", 0.9384, 0.3708, 0.7072], ["O", 0.1265, 0.3225, 0.9584], ["O", 0.1428, 0.1771, 0.8704], ["O", 0.9928, 0.9064, 0.8619], ["O", 0.9299, 0.8995, 0.9659], ["O", 0.1075, 0.2647, 0.6916], ["O", 0.6593, 0.3749, 0.9647], ["Sc", 0.1586, 0.6451, 0.9349], ["O", 0.5282, 0.3126, 0.8007], ["Sc", 0.7333, 0.1754, 0.883], ["O", 0.3636, 0.0114, 0.6957], ["O", 0.4702, 0.5096, 0.959], ["Sc", 0.5885, 0.2806, 0.8411], ["O", 0.6408, 0.6757, 0.6955], ["O", 0.2084, 0.109, 0.6999], ["O", 0.1477, 0.9905, 0.9157], ["O", 0.5982, 0.9656, 0.8032], ["O", 0.9113, 0.6772, 0.9185], ["Nb", 0.2021, 0.9581, 0.7237], ["O", 0.0325, 0.5046, 0.9015], ["O", 0.0679, 0.227, 0.748], ["Sc", 0.4312, 0.9321, 0.8853], ["O", 0.0278, 0.6995, 0.7619], ["Nb", 0.0742, 0.6578, 0.7985], ["Sc", 0.503, 0.1925, 0.6701], ["O", 0.2946, 0.9433, 0.853], ["Sc", 0.9824, 0.3445, 0.7518], ["Sc", 0.7471, 0.3443, 0.7124], ["Sc", 0.5094, 0.0017, 0.7265], ["O", 0.7387, 0.2879, 0.9189], ["O", 0.1815, 0.5064, 0.745], ["Sc", 0.3054, 0.6819, 0.7255], ["O", 0.8547, 0.164, 0.8495], ["O", 0.1402, 0.8159, 0.9602], ["Nb", 0.775, 0.0361, 0.8169], ["Sc", 0.7343, 0.9858, 0.9337], ["O", 0.5789, 0.3569, 0.6961], ["O", 0.4973, 0.0209, 0.9584], ["O", 0.3017, 0.8701, 0.7386], ["O", 0.5649, 0.0963, 0.853], ["O", 0.2789, 0.8201, 0.912], ["O", 0.5213, 0.8156, 0.7435], ["Nb", 0.4526, 0.6396, 0.9372], ["O", 0.0352, 0.82, 0.7081], ["O", 0.9909, 0.4628, 0.7894], ["O", 0.3892, 0.2517, 0.8535], ["O", 0.7024, 0.648, 0.8473], ["Sc", 0.3608, 0.2284, 0.7732], ["O", 0.1588, 0.3226, 0.6422], ["Nb", 0.2603, 0.3197, 0.8434], ["O", 0.6479, 0.8471, 0.6454], ["Sc", 0.2465, 0.3812, 0.7251], ["Sc", 0.2534, 0.0668, 0.876], ["O", 0.6364, 0.1471, 0.6953], ["O", 0.7451, 0.4609, 0.7519], ["O", 0.1713, 0.6884, 0.6913], ["Sc", 0.3141, 0.9788, 0.9408], ["O", 0.5172, 0.5288, 0.6452], ["O", 0.4111, 0.7706, 0.8565], ["O", 0.8778, 0.9377, 0.8033], ["Sc", 0.3374, 0.8497, 0.6656], ["O", 0.9994, 0.494, 0.9602], ["O", 0.0199, 0.0205, 0.6457], ["O", 0.4862, 0.8477, 0.6913], ["O", 0.6508, 0.3502, 0.6444], ["O", 0.2943, 0.5747, 0.9113], ["O", 0.7922, 0.7879, 0.7472], ["O", 0.9551, 0.7262, 0.8143], ["O", 0.4937, 0.1536, 0.7557], ["O", 0.8935, 0.1659, 0.9058], ["O", 0.0033, 0.5113, 0.647], ["O", 0.7565, 0.2284, 0.7499], ["Sc", 0.6677, 0.5204, 0.6695], ["O", 0.9135, 0.1821, 0.7941], ["Nb", 0.559, 0.2758, 0.9326], ["O", 0.3498, 0.5595, 0.7008], ["O", 0.6173, 0.9864, 0.9019], ["Nb", 0.6643, 0.2968, 0.7745], ["Nb", 0.1627, 0.1678, 0.6649], ["O", 0.327, 0.6786, 0.9618], ["Sc", 0.5569, 0.6974, 0.8636], ["O", 0.6043, 0.4175, 0.908], ["Nb", 0.8636, 0.8025, 0.8344], ["Sc", 0.0432, 0.1055, 0.7792], ["Sc", 0.9322, 0.0548, 0.8774], ["Nb", 0.6699, 0.8114, 0.7235], ["O", 0.8236, 0.1459, 0.9617], ["O", 0.8416, 0.1804, 0.6472], ["O", 0.1785, 0.0413, 0.7586], ["Sc", 0.6778, 0.0138, 0.6689], ["O", 0.3407, 0.6928, 0.6431], ["O", 0.851, 0.563, 0.6969], ["O", 0.0671, 0.5825, 0.8393], ["O", 0.7461, 0.9008, 0.8497], ["O", 0.4263, 0.109, 0.9049], ["O", 0.3756, 0.1831, 0.9574], ["Sc", 0.9383, 0.3723, 0.8303], ["Nb", 0.9739, 0.8593, 0.9297], ["Sc", 0.8755, 0.6695, 0.7367], ["O", 0.5027, 0.0201, 0.6447], ["O", 0.2157, 0.2362, 0.8053], ["Sc", 0.0035, 0.3395, 0.6692], ["O", 0.2647, 0.7711, 0.798], ["O", 0.781, 0.3735, 0.8626], ["Sc", 0.4786, 0.6652, 0.6675], ["O", 0.6173, 0.8101, 0.9588], ["O", 0.33, 0.1854, 0.6455], ["O", 0.8567, 0.6606, 0.646], ["O", 0.388, 0.5071, 0.8526], ["O", 0.7358, 0.2782, 0.8102], ["Nb", 0.0123, 0.6608, 0.6704], ["O", 0.3837, 0.3646, 0.7476], ["Sc", 0.9706, 0.3152, 0.9386], ["O", 0.5723, 0.6975, 0.9052], ["O", 0.1477, 0.8164, 0.6456], ["O", 0.8576, 0.9159, 0.9115], ["Sc", 0.8322, 0.4832, 0.9003]]}, "structure_after_r2scan": {"lattice_angstrom": [[9.567, 5.524, 0.0], [-9.567, 5.524, 0.0], [0.0, 0.0, 46.343]], "sites_fractional": [["Ga", 0.0025, 0.5024, 0.6054], ["Ga", 0.1665, 0.8342, 0.6054], ["Ga", 0.0023, 0.0025, 0.6054], ["Ga", 0.1717, 0.3355, 0.6033], ["Ga", 0.3371, 0.6699, 0.6042], ["Ga", 0.3374, 0.1709, 0.6048], ["Ga", 0.5048, 0.5025, 0.6059], ["Ga", 0.6682, 0.835, 0.6062], ["Ga", 0.5057, 0.0032, 0.6047], ["Ga", 0.6694, 0.3361, 0.6055], ["Ga", 0.8387, 0.6685, 0.6066], ["Ga", 0.8385, 0.1704, 0.6071], ["N", 0.1678, 0.6684, 0.5915], ["N", 0.3349, 0.0013, 0.5924], ["N", 0.1695, 0.1665, 0.5908], ["N", 0.3387, 0.5033, 0.5913], ["N", 0.5037, 0.8369, 0.5906], ["N", 0.5023, 0.3358, 0.5912], ["N", 0.6732, 0.6702, 0.5922], ["N", 0.8364, 0.0033, 0.5924], ["N", 0.6726, 0.1704, 0.5919], ["N", 0.8371, 0.5021, 0.5917], ["N", 0.002, 0.836, 0.5921], ["N", 0.0028, 0.3366, 0.5919], ["Ga", 0.1666, 0.6667, 0.5494], ["Ga", 0.3335, 0.0001, 0.5497], ["Ga", 0.167, 0.1662, 0.5491], ["Ga", 0.3347, 0.5007, 0.5493], ["Ga", 0.5009, 0.834, 0.5492], ["Ga", 0.5003, 0.334, 0.5494], ["Ga", 0.6679, 0.6674, 0.55], ["Ga", 0.8334, 0.0005, 0.55], ["Ga", 0.6679, 0.1674, 0.5498], ["Ga", 0.8337, 0.5004, 0.5497], ["Ga", 0.9998, 0.8334, 0.5497], ["Ga", 0.9996, 0.3335, 0.5496], ["N", 0.0, 0.5, 0.5356], ["N", 0.1667, 0.8333, 0.5356], ["N", 0.0, 0.0, 0.5356], ["N", 0.1667, 0.3333, 0.5356], ["N", 0.3333, 0.6667, 0.5356], ["N", 0.3333, 0.1667, 0.5356], ["N", 0.5, 0.5, 0.5356], ["N", 0.6667, 0.8333, 0.5356], ["N", 0.5, 0.0, 0.5356], ["N", 0.6667, 0.3333, 0.5356], ["N", 0.8333, 0.6667, 0.5356], ["N", 0.8333, 0.1667, 0.5356], ["Ga", 0.0, 0.5, 0.4933], ["Ga", 0.1667, 0.8333, 0.4933], ["Ga", 0.0, 0.0, 0.4933], ["Ga", 0.1667, 0.3333, 0.4933], ["Ga", 0.3333, 0.6667, 0.4933], ["Ga", 0.3333, 0.1667, 0.4933], ["Ga", 0.5, 0.5, 0.4933], ["Ga", 0.6667, 0.8333, 0.4933], ["Ga", 0.5, 0.0, 0.4933], ["Ga", 0.6667, 0.3333, 0.4933], ["Ga", 0.8333, 0.6667, 0.4933], ["Ga", 0.8333, 0.1667, 0.4933], ["N", 0.1667, 0.6667, 0.4795], ["N", 0.3333, 1.0, 0.4795], ["N", 0.1667, 0.1667, 0.4795], ["N", 0.3333, 0.5, 0.4795], ["N", 0.5, 0.8333, 0.4795], ["N", 0.5, 0.3333, 0.4795], ["N", 0.6667, 0.6667, 0.4795], ["N", 0.8333, 1.0, 0.4795], ["N", 0.6667, 0.1667, 0.4795], ["N", 0.8333, 0.5, 0.4795], ["N", 0.0, 0.8333, 0.4795], ["N", 1.0, 0.3333, 0.4795], ["Ga", 0.1667, 0.6667, 0.4373], ["Ga", 0.3333, 1.0, 0.4373], ["Ga", 0.1667, 0.1667, 0.4373], ["Ga", 0.3333, 0.5, 0.4373], ["Ga", 0.5, 0.8333, 0.4373], ["Ga", 0.5, 0.3333, 0.4373], ["Ga", 0.6667, 0.6667, 0.4373], ["Ga", 0.8333, 1.0, 0.4373], ["Ga", 0.6667, 0.1667, 0.4373], ["Ga", 0.8333, 0.5, 0.4373], ["Ga", 0.0, 0.8333, 0.4373], ["Ga", 1.0, 0.3333, 0.4373], ["N", 0.0, 0.5, 0.4235], ["N", 0.1667, 0.8333, 0.4235], ["N", 0.0, 0.0, 0.4235], ["N", 0.1667, 0.3333, 0.4235], ["N", 0.3333, 0.6667, 0.4235], ["N", 0.3333, 0.1667, 0.4235], ["N", 0.5, 0.5, 0.4235], ["N", 0.6667, 0.8333, 0.4235], ["N", 0.5, 0.0, 0.4235], ["N", 0.6667, 0.3333, 0.4235], ["N", 0.8333, 0.6667, 0.4235], ["N", 0.8333, 0.1667, 0.4235], ["Ga", 0.0, 0.5, 0.3813], ["Ga", 0.1667, 0.8333, 0.3813], ["Ga", 0.0, 0.0, 0.3813], ["Ga", 0.1667, 0.3333, 0.3813], ["Ga", 0.3333, 0.6667, 0.3813], ["Ga", 0.3333, 0.1667, 0.3813], ["Ga", 0.5, 0.5, 0.3813], ["Ga", 0.6667, 0.8333, 0.3813], ["Ga", 0.5, 0.0, 0.3813], ["Ga", 0.6667, 0.3333, 0.3813], ["Ga", 0.8333, 0.6667, 0.3813], ["Ga", 0.8333, 0.1667, 0.3813], ["N", 0.1667, 0.6667, 0.3675], ["N", 0.3333, 1.0, 0.3675], ["N", 0.1667, 0.1667, 0.3675], ["N", 0.3333, 0.5, 0.3675], ["N", 0.5, 0.8333, 0.3675], ["N", 0.5, 0.3333, 0.3675], ["N", 0.6667, 0.6667, 0.3675], ["N", 0.8333, 1.0, 0.3675], ["N", 0.6667, 0.1667, 0.3675], ["N", 0.8333, 0.5, 0.3675], ["N", 0.0, 0.8333, 0.3675], ["N", 1.0, 0.3333, 0.3675], ["H", 0.3333, 1.0, 0.3454], ["H", 0.1667, 0.1667, 0.3454], ["H", 0.3333, 0.5, 0.3454], ["H", 0.5, 0.8333, 0.3454], ["H", 0.6667, 0.6667, 0.3454], ["H", 0.6667, 0.1667, 0.3454], ["H", 0.8333, 0.5, 0.3454], ["H", 0.0, 0.8333, 0.3454], ["H", 1.0, 0.3333, 0.3454], ["Ga", 0.9997, 0.4964, 0.9992], ["Ga", 0.162, 0.8296, 0.0004], ["Ga", 0.9923, 0.9921, 0.9996], ["Ga", 0.1613, 0.3304, 0.9969], ["Ga", 0.3312, 0.6666, 0.0013], ["Ga", 0.3386, 0.1687, 0.996], ["Ga", 0.4928, 0.4948, 0.9996], ["Ga", 0.6594, 0.8295, 0.9992], ["Ga", 0.5017, 0.0022, 0.998], ["Ga", 0.6656, 0.3331, 0.0026], ["Ga", 0.8313, 0.6651, 0.007], ["Ga", 0.8306, 0.1615, 0.0008], ["N", 0.1635, 0.6649, 0.014], ["N", 0.3309, 0.9992, 0.0124], ["N", 0.1653, 0.1616, 0.0106], ["N", 0.3284, 0.4966, 0.0136], ["N", 0.4983, 0.8349, 0.014], ["N", 0.4962, 0.3326, 0.014], ["N", 0.6618, 0.6629, 0.0132], ["N", 0.8278, 0.9923, 0.0142], ["N", 0.6659, 0.1661, 0.0142], ["N", 0.8354, 0.5003, 0.0147], ["N", 0.9986, 0.831, 0.0153], ["N", 0.9967, 0.3297, 0.0141], ["Ga", 0.1662, 0.6664, 0.0559], ["Ga", 0.3338, 0.0009, 0.0549], ["Ga", 0.1675, 0.1667, 0.0542], ["Ga", 0.3316, 0.4988, 0.0555], ["Ga", 0.4998, 0.8345, 0.0557], ["Ga", 0.4981, 0.3326, 0.0559], ["Ga", 0.6641, 0.6664, 0.0564], ["Ga", 0.8326, 0.9991, 0.0559], ["Ga", 0.6664, 0.1655, 0.056], ["Ga", 0.8345, 0.4988, 0.0569], ["Ga", 0.0018, 0.8349, 0.0571], ["Ga", 0.0001, 0.3328, 0.0556], ["N", 0.0, 0.5, 0.0699], ["N", 0.1667, 0.8333, 0.0699], ["N", 0.0, 0.0, 0.0699], ["N", 0.1667, 0.3333, 0.0699], ["N", 0.3333, 0.6667, 0.0699], ["N", 0.3333, 0.1667, 0.0699], ["N", 0.5, 0.5, 0.0699], ["N", 0.6667, 0.8333, 0.0699], ["N", 0.5, 0.0, 0.0699], ["N", 0.6667, 0.3333, 0.0699], ["N", 0.8333, 0.6667, 0.0699], ["N", 0.8333, 0.1667, 0.0699], ["Ga", 0.0, 0.5, 0.1121], ["Ga", 0.1667, 0.8333, 0.1121], ["Ga", 0.0, 0.0, 0.1121], ["Ga", 0.1667, 0.3333, 0.1121], ["Ga", 0.3333, 0.6667, 0.1121], ["Ga", 0.3333, 0.1667, 0.1121], ["Ga", 0.5, 0.5, 0.1121], ["Ga", 0.6667, 0.8333, 0.1121], ["Ga", 0.5, 0.0, 0.1121], ["Ga", 0.6667, 0.3333, 0.1121], ["Ga", 0.8333, 0.6667, 0.1121], ["Ga", 0.8333, 0.1667, 0.1121], ["N", 0.1667, 0.6667, 0.1259], ["N", 0.3333, 1.0, 0.1259], ["N", 0.1667, 0.1667, 0.1259], ["N", 0.3333, 0.5, 0.1259], ["N", 0.5, 0.8333, 0.1259], ["N", 0.5, 0.3333, 0.1259], ["N", 0.6667, 0.6667, 0.1259], ["N", 0.8333, 1.0, 0.1259], ["N", 0.6667, 0.1667, 0.1259], ["N", 0.8333, 0.5, 0.1259], ["N", 0.0, 0.8333, 0.1259], ["N", 1.0, 0.3333, 0.1259], ["Ga", 0.1667, 0.6667, 0.1681], ["Ga", 0.3333, 1.0, 0.1681], ["Ga", 0.1667, 0.1667, 0.1681], ["Ga", 0.3333, 0.5, 0.1681], ["Ga", 0.5, 0.8333, 0.1681], ["Ga", 0.5, 0.3333, 0.1681], ["Ga", 0.6667, 0.6667, 0.1681], ["Ga", 0.8333, 1.0, 0.1681], ["Ga", 0.6667, 0.1667, 0.1681], ["Ga", 0.8333, 0.5, 0.1681], ["Ga", 0.0, 0.8333, 0.1681], ["Ga", 1.0, 0.3333, 0.1681], ["N", 0.0, 0.5, 0.1819], ["N", 0.1667, 0.8333, 0.1819], ["N", 0.0, 0.0, 0.1819], ["N", 0.1667, 0.3333, 0.1819], ["N", 0.3333, 0.6667, 0.1819], ["N", 0.3333, 0.1667, 0.1819], ["N", 0.5, 0.5, 0.1819], ["N", 0.6667, 0.8333, 0.1819], ["N", 0.5, 0.0, 0.1819], ["N", 0.6667, 0.3333, 0.1819], ["N", 0.8333, 0.6667, 0.1819], ["N", 0.8333, 0.1667, 0.1819], ["Ga", 0.0, 0.5, 0.2242], ["Ga", 0.1667, 0.8333, 0.2242], ["Ga", 0.0, 0.0, 0.2242], ["Ga", 0.1667, 0.3333, 0.2242], ["Ga", 0.3333, 0.6667, 0.2242], ["Ga", 0.3333, 0.1667, 0.2242], ["Ga", 0.5, 0.5, 0.2242], ["Ga", 0.6667, 0.8333, 0.2242], ["Ga", 0.5, 0.0, 0.2242], ["Ga", 0.6667, 0.3333, 0.2242], ["Ga", 0.8333, 0.6667, 0.2242], ["Ga", 0.8333, 0.1667, 0.2242], ["N", 0.1667, 0.6667, 0.238], ["N", 0.3333, 1.0, 0.238], ["N", 0.1667, 0.1667, 0.238], ["N", 0.3333, 0.5, 0.238], ["N", 0.5, 0.8333, 0.238], ["N", 0.5, 0.3333, 0.238], ["N", 0.6667, 0.6667, 0.238], ["N", 0.8333, 1.0, 0.238], ["N", 0.6667, 0.1667, 0.238], ["N", 0.8333, 0.5, 0.238], ["N", 0.0, 0.8333, 0.238], ["N", 1.0, 0.3333, 0.238], ["H", 0.3333, 1.0, 0.26], ["H", 0.1667, 0.1667, 0.26], ["H", 0.3333, 0.5, 0.26], ["H", 0.5, 0.8333, 0.26], ["H", 0.6667, 0.6667, 0.26], ["H", 0.6667, 0.1667, 0.26], ["H", 0.8333, 0.5, 0.26], ["H", 0.0, 0.8333, 0.26], ["H", 1.0, 0.3333, 0.26], ["Sc", 0.4266, 0.8682, 0.8259], ["Sc", 0.211, 0.5557, 0.8704], ["O", 0.7749, 0.9691, 0.7059], ["O", 0.1598, 0.3834, 0.8467], ["O", 0.9511, 0.363, 0.7077], ["O", 0.1366, 0.3265, 0.9586], ["O", 0.1829, 0.1848, 0.8726], ["O", 0.0367, 0.9235, 0.8577], ["O", 0.931, 0.9113, 0.963], ["O", 0.125, 0.2635, 0.6924], ["O", 0.6699, 0.3647, 0.9643], ["Sc", 0.167, 0.6314, 0.9336], ["O", 0.5641, 0.2999, 0.8012], ["Sc", 0.7553, 0.1562, 0.8853], ["O", 0.3735, 0.0034, 0.696], ["O", 0.476, 0.5046, 0.9597], ["Sc", 0.6054, 0.2439, 0.8412], ["O", 0.6501, 0.6663, 0.695], ["O", 0.2104, 0.0924, 0.6995], ["O", 0.1607, 0.98, 0.9137], ["O", 0.6131, 0.9362, 0.8034], ["O", 0.933, 0.667, 0.9181], ["Nb", 0.2131, 0.9478, 0.724], ["O", 0.0426, 0.4871, 0.9014], ["O", 0.0868, 0.219, 0.7489], ["Sc", 0.4534, 0.9142, 0.8869], ["O", 0.0433, 0.6818, 0.7612], ["Nb", 0.0837, 0.6416, 0.7984], ["Sc", 0.5105, 0.1841, 0.6705], ["O", 0.3228, 0.9269, 0.8529], ["Sc", 0.9985, 0.3343, 0.7516], ["Sc", 0.7569, 0.3318, 0.7129], ["Sc", 0.5229, 0.9891, 0.7267], ["O", 0.7589, 0.2791, 0.9192], ["O", 0.1963, 0.4965, 0.7466], ["Sc", 0.3138, 0.6717, 0.726], ["O", 0.8865, 0.1569, 0.8523], ["O", 0.1395, 0.8243, 0.9603], ["Nb", 0.7891, 0.0338, 0.8183], ["Sc", 0.7729, 0.9707, 0.9347], ["O", 0.5896, 0.3478, 0.6966], ["O", 0.5042, 0.0251, 0.9591], ["O", 0.3156, 0.8613, 0.7386], ["O", 0.5931, 0.0625, 0.8543], ["O", 0.2886, 0.8115, 0.9125], ["O", 0.5331, 0.8036, 0.7431], ["Nb", 0.4647, 0.637, 0.9377], ["O", 0.0445, 0.8067, 0.7087], ["O", 0.9798, 0.4419, 0.7893], ["O", 0.4128, 0.2265, 0.852], ["O", 0.7483, 0.6533, 0.8513], ["Sc", 0.3907, 0.2208, 0.7739], ["O", 0.1651, 0.3168, 0.6424], ["Nb", 0.2981, 0.3157, 0.8436], ["O", 0.6547, 0.8408, 0.6453], ["Sc", 0.2653, 0.3735, 0.7265], ["Sc", 0.2713, 0.0491, 0.8743], ["O", 0.6453, 0.1371, 0.6953], ["O", 0.7658, 0.4415, 0.7521], ["O", 0.1796, 0.6783, 0.6912], ["Sc", 0.3231, 0.9727, 0.94], ["O", 0.5245, 0.5221, 0.6453], ["O", 0.4251, 0.7447, 0.8585], ["O", 0.8938, 0.9356, 0.8028], ["Sc", 0.3461, 0.8431, 0.6659], ["O", 0.0059, 0.4928, 0.96], ["O", 0.024, 0.0173, 0.6457], ["O", 0.4951, 0.8402, 0.691], ["O", 0.6551, 0.3428, 0.6444], ["O", 0.3072, 0.5712, 0.9115], ["O", 0.802, 0.7702, 0.7472], ["O", 0.9795, 0.7263, 0.8132], ["O", 0.5219, 0.1449, 0.7563], ["O", 0.9171, 0.1522, 0.908], ["O", 0.0098, 0.5052, 0.6472], ["O", 0.775, 0.2051, 0.7496], ["Sc", 0.6759, 0.5118, 0.6698], ["O", 0.9489, 0.1842, 0.7978], ["Nb", 0.5715, 0.261, 0.9328], ["O", 0.3618, 0.552, 0.7017], ["O", 0.6387, 0.9704, 0.9055], ["Nb", 0.6948, 0.2774, 0.7757], ["Nb", 0.1697, 0.1603, 0.6654], ["O", 0.334, 0.6769, 0.9616], ["Sc", 0.5892, 0.6891, 0.8647], ["O", 0.6203, 0.4013, 0.9075], ["Nb", 0.8924, 0.8072, 0.8337], ["Sc", 0.0692, 0.1047, 0.7811], ["Sc", 0.9731, 0.0596, 0.8782], ["Nb", 0.6826, 0.7994, 0.7237], ["O", 0.8331, 0.1367, 0.962], ["O", 0.8495, 0.1769, 0.6475], ["O", 0.2033, 0.0361, 0.7589], ["Sc", 0.6889, 0.007, 0.6693], ["O", 0.3484, 0.686, 0.6433], ["O", 0.8593, 0.5509, 0.6969], ["O", 0.077, 0.5629, 0.839], ["O", 0.7663, 0.8941, 0.8494], ["O", 0.4446, 0.0948, 0.9046], ["O", 0.3832, 0.1798, 0.9563], ["Sc", 0.9625, 0.3517, 0.8299], ["Nb", 0.994, 0.8475, 0.9302], ["Sc", 0.8862, 0.6519, 0.7371], ["O", 0.509, 0.0138, 0.6447], ["O", 0.2477, 0.2295, 0.8057], ["Sc", 0.0166, 0.3354, 0.6695], ["O", 0.2749, 0.7462, 0.7986], ["O", 0.7925, 0.3494, 0.8621], ["Sc", 0.4867, 0.6584, 0.6678], ["O", 0.6244, 0.805, 0.9595], ["O", 0.3367, 0.1806, 0.6457], ["O", 0.8645, 0.6543, 0.6462], ["O", 0.4395, 0.4953, 0.8509], ["O", 0.747, 0.2213, 0.8112], ["Nb", 0.0206, 0.6561, 0.6709], ["O", 0.4031, 0.354, 0.7484], ["Sc", 0.9755, 0.3084, 0.9388], ["O", 0.5865, 0.6828, 0.9066], ["O", 0.1566, 0.812, 0.646], ["O", 0.8808, 0.8973, 0.908], ["Sc", 0.8409, 0.4691, 0.8986]]}, "definitions": "The barrier for holes is the channel's valence edge less the insulator's, and that for electrons is the insulator's conduction edge less the channel's. By our own rule, the glass's valence edge passes over one filled level for every 20 anions, which in oxides usually puts it 0.2 to 0.7 eV under the highest, and with nitrogen can put it further. Its conduction edge passes over up to as many empty levels that are spread over fewer than ten atoms.", "run_times": ["r²SCAN and HSE06 on the channel's crystal (4 atoms): 11 s on 16 vCPUs (Intel Xeon).", "melt, quench and vibrations of the glass with PET-MAD, 6 runs (101 atoms): 1,791 to 2,035 s each on 4 vCPUs (AMD EPYC).", "r²SCAN relaxation of the glass in the DFT code, 6 runs (101 atoms): 154 to 974 s each on 16 vCPUs (AMD EPYC, Intel Xeon).", "levels of the glass in the DFT code, once with HSE06 and twice with dielectric-dependent PBE0, 6 runs (101 atoms): 238 to 1,320 s each on 16 vCPUs (AMD EPYC, Intel Xeon).", "melt and quench of the insulator on the channel with PET-MAD, 10 runs (289 atoms): 1,295 to 3,880 s each on 16 vCPUs (AMD EPYC).", "r²SCAN relaxation of the stack in the DFT code, 10 runs (379 atoms): 426 to 874 s each on 16 vCPUs (AMD EPYC, Intel Xeon)."]}